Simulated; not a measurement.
{"formula": "Sr2CaSnH2", "space_group": "Cmcm", "property": "spin–orbit splittings at the band edges", "method": {"name": "r²SCAN with spin–orbit coupling", "program": "dft", "known_error": "In our tests on 11 semiconductors with no atom heavier than tellurium, r²SCAN's split-off energies were typically 5% under the measured ones (in Carrier and Wei, arXiv:cond-mat/0403409), while its gaps are usually too narrow, and its spin splittings have had only one test against measurement (Sakano et al., arXiv:1205.3005)."}, "notes": ["The bands, and so the gap, were made self-consistent with spin–orbit coupling, with no atom moved.", "The crystal has an inversion, which with time reversal keeps every level twofold, so no band's spins are split."], "caution": "The crystal's structure or ground state is in some doubt; see the notes after the results.", "values": {"r²SCAN_gap_without_the_coupling_eV": 0.55, "r²SCAN_gap_with_the_coupling_eV": 0.52, "valence_top_at": "Γ", "conduction_bottom_at": "Γ", "valence_spin_splitting_meV": 0, "valence_spin_splitting_coefficient_α_eV_Å": 0, "conduction_spin_splitting_meV": 0, "conduction_spin_splitting_coefficient_α_eV_Å": 0}, "structure": {"cell": {"a": 9.427, "b": 11.817, "c": 5.4}, "sites": [["Sr", "8g", 0.2031, 0.1164, 0.25], ["Ca", "4c", 0, 0.3987, 0.25], ["Sn", "4c", 0, 0.7991, 0.25], ["H", "8e", 0.356, 0, 0]], "relaxed_in": "r²SCAN+rVV10", "starting_structure": "a calculated one from the Open Quantum Materials Database"}, "ground_state": {"method": "r²SCAN+rVV10", "program": "dft", "energy_above_hull_meV_per_atom": 18, "magnetic_order": "none"}, "notes_on_the_results": {"notes": ["Without the coupling, neither edge is a threefold level that lies clear of the other bands, so no split-off energy is given.", "The remaining notes are on the crystal's structure and ground state.", "At its size, the gap in r²SCAN+rVV10 is typically 20 to 40% too narrow, by our tests, and can be under half the real one."]}, "run_times": {"this_property": ["r²SCAN single point, 2 runs (12 atoms): 9 s (32 k-points) and 15 s (128 k-points) on 4 vCPUs (AMD EPYC).", "r²SCAN single point with band energies (12 atoms, 80 k-points, bands at 91 k-points): 14 s on 16 vCPUs (Intel Xeon).", "r²SCAN single point with band energies (12 atoms, 80 k-points, bands at 12 k-points): 18 s on 4 vCPUs (Intel Xeon).", "r²SCAN+SOC single point with band energies (12 atoms, 54 k-points, with a search for the band edges over many further k-points): 19 s on 16 vCPUs (Intel Xeon).", "Together these used 12 vCPU-minutes."]}}